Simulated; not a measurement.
{"series": "Responses to fields and strains: GaN with n Y on cation sites, in a cell of 48 formula units, as a film at +2% strain", "what_changes": "the number n", "about": "These values are gathered from the members' own records, and the series may have further members that aren't given here. A pair of members is compared in the methods that have both. The methods disagree on it if two put it in opposite orders, each by more than any stated margin, and it's otherwise too close to tell if one is within that margin. Signs are counted likewise. A percentage is null where the mean size is within the margin. Agreement between methods doesn't show that they're right.", "quantities": [{"quantity": "the wurtzite phase's static permittivity along c", "methods_and_checks": ["DFT, for one domain at 0 K, from structures that the learned potential PET-MAD proposed. Each functional has its own relaxations. Against measurements, the static permittivity of stress-free cells in r²SCAN+rVV10 had errors of +0 to +1% (2 values) in GaN."], "members": [{"member": "n = 0 (Ga48N48)", "r²SCAN+rVV10": 10.78, "r²SCAN": 10.85, "PBEsol": 11.48, "LDA": 10.97}, {"member": "n = 4 (Ga44Y4N48)", "r²SCAN+rVV10": 12.04, "r²SCAN": 12.12, "PBEsol": 12.85, "LDA": 12.34}, {"member": "n = 8 (Ga40Y8N48)", "r²SCAN+rVV10": 13.33, "r²SCAN": 13.42, "PBEsol": 14.23, "LDA": 13.72}, {"member": "n = 16 (Ga32Y16N48)", "r²SCAN+rVV10": 16.42, "r²SCAN": 16.66, "PBEsol": 17.56, "LDA": 16.87}], "agreement": {"margin": 0.05, "all methods": {"on_each_member's_sign": {"agree": 4, "disagree": 0}, "on_each_pair's_order": {"agree": 6, "disagree": 0}}, "r²SCAN against r²SCAN+rVV10": {"on_each_member's_sign": {"agree": 4, "disagree": 0}, "on_each_pair's_order": {"agree": 6, "disagree": 0}, "mean_difference": 0.12, "mean_absolute_difference_as_percent_of_the_mean_size": 0.9, "mean_absolute_difference_in_changes_between_members_as_percent_of_their_mean_size": 2.9}, "PBEsol against r²SCAN+rVV10": {"on_each_member's_sign": {"agree": 4, "disagree": 0}, "on_each_pair's_order": {"agree": 6, "disagree": 0}, "mean_difference": 0.887, "mean_absolute_difference_as_percent_of_the_mean_size": 6.8, "mean_absolute_difference_in_changes_between_members_as_percent_of_their_mean_size": 7.7}, "LDA against r²SCAN+rVV10": {"on_each_member's_sign": {"agree": 4, "disagree": 0}, "on_each_pair's_order": {"agree": 6, "disagree": 0}, "mean_difference": 0.333, "mean_absolute_difference_as_percent_of_the_mean_size": 2.5, "mean_absolute_difference_in_changes_between_members_as_percent_of_their_mean_size": 4.8}}}, {"quantity": "the wurtzite phase's e33, in C/m²", "methods_and_checks": ["DFT, for one domain at 0 K, from structures that the learned potential PET-MAD proposed. Each functional has its own relaxations. This quantity wasn't checked against measurements in GaN."], "members": [{"member": "n = 0 (Ga48N48)", "r²SCAN+rVV10": 1.02, "r²SCAN": 0.96, "PBEsol": 0.97, "LDA": 1.03}, {"member": "n = 4 (Ga44Y4N48)", "r²SCAN+rVV10": 1.41, "r²SCAN": 1.35, "PBEsol": 1.41, "LDA": 1.48}, {"member": "n = 8 (Ga40Y8N48)", "r²SCAN+rVV10": 1.73, "r²SCAN": 1.67, "PBEsol": 1.76, "LDA": 1.84}, {"member": "n = 16 (Ga32Y16N48)", "r²SCAN+rVV10": 2.15, "r²SCAN": 2.1, "PBEsol": 2.24, "LDA": 2.29}], "agreement": {"margin": 0.015, "all methods": {"on_each_member's_sign": {"agree": 4, "disagree": 0}, "on_each_pair's_order": {"agree": 6, "disagree": 0}}, "r²SCAN against r²SCAN+rVV10": {"on_each_member's_sign": {"agree": 4, "disagree": 0}, "on_each_pair's_order": {"agree": 6, "disagree": 0}, "mean_difference": -0.0575, "mean_absolute_difference_as_percent_of_the_mean_size": 3.6, "mean_absolute_difference_in_changes_between_members_as_percent_of_their_mean_size": 0.8}, "PBEsol against r²SCAN+rVV10": {"on_each_member's_sign": {"agree": 4, "disagree": 0}, "on_each_pair's_order": {"agree": 6, "disagree": 0}, "mean_difference": 0.0175, "mean_absolute_difference_as_percent_of_the_mean_size": 2.7, "mean_absolute_difference_in_changes_between_members_as_percent_of_their_mean_size": 12.1}, "LDA against r²SCAN+rVV10": {"on_each_member's_sign": {"agree": 4, "disagree": 0}, "on_each_pair's_order": {"agree": 6, "disagree": 0}, "mean_difference": 0.0825, "mean_absolute_difference_as_percent_of_the_mean_size": 5.2, "mean_absolute_difference_in_changes_between_members_as_percent_of_their_mean_size": 11.6}}}, {"quantity": "the wurtzite phase's d33 with its plane clamped, in pm/V", "methods_and_checks": ["DFT, for one domain at 0 K, from structures that the learned potential PET-MAD proposed. Each functional has its own relaxations. This quantity wasn't checked against measurements in GaN."], "members": [{"member": "n = 0 (Ga48N48)", "r²SCAN+rVV10": 2.81, "r²SCAN": 2.67, "PBEsol": 2.85, "LDA": 2.82}, {"member": "n = 4 (Ga44Y4N48)", "r²SCAN+rVV10": 4.66, "r²SCAN": 4.49, "PBEsol": 4.97, "LDA": 4.88}, {"member": "n = 8 (Ga40Y8N48)", "r²SCAN+rVV10": 6.73, "r²SCAN": 6.54, "PBEsol": 7.37, "LDA": 7.2}, {"member": "n = 16 (Ga32Y16N48)", "r²SCAN+rVV10": 10.59, "r²SCAN": 10.49, "PBEsol": 11.91, "LDA": 11.37}], "agreement": {"margin": 0.05, "all methods": {"on_each_member's_sign": {"agree": 4, "disagree": 0}, "on_each_pair's_order": {"agree": 6, "disagree": 0}}, "r²SCAN against r²SCAN+rVV10": {"on_each_member's_sign": {"agree": 4, "disagree": 0}, "on_each_pair's_order": {"agree": 6, "disagree": 0}, "mean_difference": -0.15, "mean_absolute_difference_as_percent_of_the_mean_size": 2.4, "mean_absolute_difference_in_changes_between_members_as_percent_of_their_mean_size": 1.2}, "PBEsol against r²SCAN+rVV10": {"on_each_member's_sign": {"agree": 4, "disagree": 0}, "on_each_pair's_order": {"agree": 6, "disagree": 0}, "mean_difference": 0.577, "mean_absolute_difference_as_percent_of_the_mean_size": 9.3, "mean_absolute_difference_in_changes_between_members_as_percent_of_their_mean_size": 16.4}, "LDA against r²SCAN+rVV10": {"on_each_member's_sign": {"agree": 4, "disagree": 0}, "on_each_pair's_order": {"agree": 6, "disagree": 0}, "mean_difference": 0.37, "mean_absolute_difference_as_percent_of_the_mean_size": 6.0, "mean_absolute_difference_in_changes_between_members_as_percent_of_their_mean_size": 10.1}}}, {"quantity": "the wurtzite phase's thickness coupling kt², in %", "methods_and_checks": ["DFT, for one domain at 0 K, from structures that the learned potential PET-MAD proposed. Each functional has its own relaxations. This quantity wasn't checked against measurements in GaN."], "members": [{"member": "n = 0 (Ga48N48)", "r²SCAN+rVV10": 2.9, "r²SCAN": 2.6, "PBEsol": 2.7, "LDA": 2.9}, {"member": "n = 4 (Ga44Y4N48)", "r²SCAN+rVV10": 5.8, "r²SCAN": 5.3, "PBEsol": 5.8, "LDA": 6.2}, {"member": "n = 8 (Ga40Y8N48)", "r²SCAN+rVV10": 9.0, "r²SCAN": 8.4, "PBEsol": 9.4, "LDA": 9.8}, {"member": "n = 16 (Ga32Y16N48)", "r²SCAN+rVV10": 13.5, "r²SCAN": 13.0, "PBEsol": 14.6, "LDA": 14.8}], "agreement": {"margin": 0.15, "all methods": {"on_each_member's_sign": {"agree": 4, "disagree": 0}, "on_each_pair's_order": {"agree": 6, "disagree": 0}}, "r²SCAN against r²SCAN+rVV10": {"on_each_member's_sign": {"agree": 4, "disagree": 0}, "on_each_pair's_order": {"agree": 6, "disagree": 0}, "mean_difference": -0.475, "mean_absolute_difference_as_percent_of_the_mean_size": 6.1, "mean_absolute_difference_in_changes_between_members_as_percent_of_their_mean_size": 2.6}, "PBEsol against r²SCAN+rVV10": {"on_each_member's_sign": {"agree": 4, "disagree": 0}, "on_each_pair's_order": {"agree": 6, "disagree": 0}, "mean_difference": 0.325, "mean_absolute_difference_as_percent_of_the_mean_size": 5.4, "mean_absolute_difference_in_changes_between_members_as_percent_of_their_mean_size": 12.3}, "LDA against r²SCAN+rVV10": {"on_each_member's_sign": {"agree": 4, "disagree": 0}, "on_each_pair's_order": {"agree": 6, "disagree": 0}, "mean_difference": 0.625, "mean_absolute_difference_as_percent_of_the_mean_size": 8.0, "mean_absolute_difference_in_changes_between_members_as_percent_of_their_mean_size": 12.3}}}, {"quantity": "the wurtzite phase's C33, in GPa", "methods_and_checks": ["DFT, for one domain at 0 K, from structures that the learned potential PET-MAD proposed. Each functional has its own relaxations. Against measurements, the stiffness of stress-free cells in r²SCAN+rVV10 had errors of −2 to +5% (5 values) in GaN."], "members": [{"member": "n = 0 (Ga48N48)", "r²SCAN+rVV10": 362.0, "r²SCAN": 359.0, "PBEsol": 343.0, "LDA": 367.0}, {"member": "n = 4 (Ga44Y4N48)", "r²SCAN+rVV10": 303.0, "r²SCAN": 300.0, "PBEsol": 284.0, "LDA": 304.0}, {"member": "n = 8 (Ga40Y8N48)", "r²SCAN+rVV10": 257.0, "r²SCAN": 255.0, "PBEsol": 240.0, "LDA": 256.0}, {"member": "n = 16 (Ga32Y16N48)", "r²SCAN+rVV10": 203.0, "r²SCAN": 200.0, "PBEsol": 188.0, "LDA": 201.0}], "agreement": {"margin": 1.5, "all methods": {"on_each_member's_sign": {"agree": 4, "disagree": 0}, "on_each_pair's_order": {"agree": 6, "disagree": 0}}, "r²SCAN against r²SCAN+rVV10": {"on_each_member's_sign": {"agree": 4, "disagree": 0}, "on_each_pair's_order": {"agree": 6, "disagree": 0}, "mean_difference": -2.75, "mean_absolute_difference_as_percent_of_the_mean_size": 1.0, "mean_absolute_difference_in_changes_between_members_as_percent_of_their_mean_size": 0.6}, "PBEsol against r²SCAN+rVV10": {"on_each_member's_sign": {"agree": 4, "disagree": 0}, "on_each_pair's_order": {"agree": 6, "disagree": 0}, "mean_difference": -17.5, "mean_absolute_difference_as_percent_of_the_mean_size": 6.2, "mean_absolute_difference_in_changes_between_members_as_percent_of_their_mean_size": 2.7}, "LDA against r²SCAN+rVV10": {"on_each_member's_sign": {"agree": 4, "disagree": 0}, "on_each_pair's_order": {"agree": 6, "disagree": 0}, "mean_difference": 0.75, "mean_absolute_difference_as_percent_of_the_mean_size": 0.8, "mean_absolute_difference_in_changes_between_members_as_percent_of_their_mean_size": 4.4}}}]}